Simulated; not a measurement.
{"formula": "PdPtAl", "space_group": "Pnma", "property": "relaxed structure and formation energy", "method": {"name": "r²SCAN", "program": "our DFT code", "known_error": "On alloys and other crystals with few anions or none in our tests, it missed measured formation enthalpies by 0.05 eV per atom and volumes by 1.5% on average. Its competing phases and elements may have used any of our builds. Put on one zero, their energies agreed within 0.13 meV per atom in nine of ten, but about one magnetic run in fifty ended in another state."}, "notes": ["The values with spin–orbit coupling rest on a further run, with no atom moved. All the others leave it out. In our tests on six compounds, our DFT code and VASP differed by 0.01 eV per atom on average in the coupling's effect on the formation energy.", "The hull is built from a list of measured and predicted phases of these elements, in the same method. Most of those were relaxed by a learned potential and then loosely by DFT, which in a few left the potential's cell as it was.", "In our tests the cohesive energies of 22 transition metals missed by 0.4 eV per atom on average, and a compound carries its elements' errors in proportion.", "The states at the Fermi level are averaged over about 0.1 eV.", "The formation energy is relative to fcc Pd (ferromagnetic in r²SCAN, unlike the real metal; the moments lower that metal by about 10 meV per Pd atom), fcc Pt and fcc Al."], "structure": {"cell": {"a": 5.41, "b": 4.076, "c": 7.865}, "sites": [["Pd", "4c", 0.1609, 0.25, 0.0678], ["Pt", "4c", 0.0429, 0.25, 0.7129], ["Al", "4c", 0.1859, 0.25, 0.3983]], "relaxed_in": "r²SCAN", "before_relaxation": {"source": "a calculated one from the Open Quantum Materials Database", "space_group": "Pnma", "cell": {"a": 5.797, "b": 4.002, "c": 7.6}, "sites": [["Pd", "4c", 0.1643, 0.25, 0.0537], ["Pt", "4c", 0.0465, 0.25, 0.6978], ["Al", "4c", 0.2219, 0.25, 0.3746]]}}, "values": {"formation_energy_eV_per_atom": -0.88, "energy_above_hull_meV_per_atom": 19, "cohesive_energy_eV_per_atom": 5.34, "band_gap_eV": 0.0, "states_at_fermi_level_per_eV_per_atom": 0.32, "unenhanced_sommerfeld_coefficient_mJ_per_K2_per_mol_of_atoms": 0.76, "density_g_per_cm3": 12.58, "volume_Å3_per_atom": 14.45, "magnetic_order": "none", "formation_energy_with_spin_orbit_eV_per_atom": -0.858, "band_gap_with_spin_orbit_eV": 0.0, "states_at_fermi_level_with_spin_orbit_per_eV_per_atom": 0.34, "dimensions_of_bonding": 3, "is_polar": false, "nearest_neighbours_Å": {"Pt–Al": 2.54, "Pd–Al": 2.57}, "neighbours": {"Pd": "5 Al at 2.57 to 2.85 Å, 6 Pt at 2.83 to 3.02 Å and 2 Pd at 2.88 Å", "Pt": "5 Al (2 at 2.54, 1 at 2.59 and 2 at 2.90 Å), 2 Pt at 2.77 Å and 6 Pd at 2.83 to 3.02 Å", "Al": "5 Pt (2 at 2.54, 1 at 2.59 and 2 at 2.90 Å) and 5 Pd at 2.57 to 2.85 Å"}, "shortest_distances_of_other_pairs_Å": {"Al–Al": 3.28}, "lowest_mixture_of_other_formulas": [{"formula": "PdPt3Al2", "space_group": "P2_1/m", "share_of_atoms": 0.667, "formation_energy_eV_per_atom": -0.892, "structure_is_from": "our own calculations"}, {"formula": "Pd2Al", "space_group": "Pnma", "share_of_atoms": 0.333, "formation_energy_eV_per_atom": -0.828, "structure_is_from": "the Materials Project"}], "energy_above_that_mixture_meV_per_atom": -10}, "notes_on_the_results": {"notes": ["DFT reaches this structure both by itself and after a learned potential has taken the relaxation's first steps. No distortion of lower symmetry was looked for, except any that an order of spins or orbitals brings, so the crystal may be unstable against one.", "The crystal lies 19 meV per atom above another structure of this formula, one from our own calculations in space group Pnma too but with its atoms arranged differently. That structure has a formation energy of −0.899 eV per atom and 14.5 Å³ per atom, and is listed with 12 atoms in its primitive cell. On its own mesh of k-points, that structure's gap is zero in r²SCAN.", "No lower state came from starting with parallel spins."]}, "run_times": {"relaxation_and_ground_state": ["The learned potential PET-MAD, first guess at the structure, which DFT may not use (12 atoms): 12 s on 4 vCPUs (Intel Xeon).", "Our DFT code, r²SCAN single point, 6 runs (12 atoms): from 12 s (48 k-points, spin-polarised) to 26 s (504 k-points) on 4 vCPUs, summing to 1.7 min.", "Our DFT code, r²SCAN relaxation, 2 runs (12 atoms): 10 s (210 k-points, 6 steps) and 24 s (504 k-points, 5 steps) on 16 vCPUs.", "Our DFT code, r²SCAN relaxation, 2 runs (12 atoms, 90 k-points): 11 s (2 steps) and 17 s (6 steps) on 4 vCPUs.", "Our DFT code, r²SCAN single point with band energies (12 atoms, 280 k-points, bands at 240 k-points): 13 s on 16 vCPUs (AMD EPYC).", "Our DFT code, r²SCAN single point with density of states (12 atoms, 108 k-points, 864-point k-mesh for the density of states): 9 s on 16 vCPUs (AMD EPYC).", "Our DFT code, r²SCAN+SOC single point with density of states (12 atoms, 108 k-points, 864-point k-mesh for the density of states): 24 s on 16 vCPUs (AMD EPYC).", "Together these used 31 vCPU-minutes."]}}